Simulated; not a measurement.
{"formula": "Y2Ru5InSi2", "space_group": "P4/mbm", "property": "optical response and colour of a metal", "method": {"name": "r²SCAN", "program": "dft", "known_error": "In our tests on 21 metals, its reflectance near 633 nm missed the measured one by 4 percentage points in the median, but by 19 to 28 in copper, TiN and AuAl₂, and in an earlier test by 38 in VN."}, "notes": ["The spectrum is that of independent particles, without local fields or spin–orbit coupling. The free electrons' damping isn't calculated, but taken as 0.1 eV. The transitions between bands are smeared by 0.1 eV, and their lifetimes, which would smooth peaks and dips, are left out.", "A reflectance is a flat surface's at normal incidence, and the colour is that of its mirror reflection in daylight. They and ε are means over polarisations. The film is free-standing and has that mean ε, and the sunlight is AM1.5G. The sphere is far smaller than the wavelength, and a value for a range is a mean over photon energy. The dip is the lowest clear local minimum from 390 to 750 nm, and its place is only rough.", "The lowest plasmon is taken as the first energy at which ε₁ rises through zero with an ε₂ under 2, or under 5 if that zero is sharp. The strongest peak of energy loss can lie far higher. Over 8 eV ε₁ often grazes zero, so the plasmon can be many eV wide, and another zero could have counted. Its energy hasn't been tested against measurement."], "structure": {"cell": {"a": 10.043, "c": 3.266}, "sites": [["Y", "4g", 0.1741, 0.6741, 0], ["Ru", "2c", 0, 0.5, 0.5], ["Ru", "8j", 0.0692, 0.215, 0.5], ["In", "2a", 0, 0, 0], ["Si", "4g", 0.3749, 0.8749, 0]], "relaxed_in": "r²SCAN", "starting_structure": "a calculated one from the Alexandria database"}, "values": {"unscreened_plasma_energy_of_free_electrons_eV": 3.2, "least_unscreened_plasma_energy_over_polarisations_eV": 2.2, "polarisation_of_plasmon_and_onset": "along c", "lowest_plasmon_eV": 18.64, "interband_onset_eV": null, "reflectance_percent": {"450 nm": 48, "550 nm": 43, "633 nm": 42, "650 nm": 42}, "permittivity_at_633_nm": {"ε1": 7.7, "ε2": 14}, "dip_in_reflectance": {"wavelength_nm": 620, "reflectance_percent": 42}, "interband_ε2": {"0.5 eV": 44, "0.75 eV": 24, "1 eV": 22, "1.25 eV": 16, "1.5 eV": 15, "2 eV": 14, "3 eV": 16, "5 eV": 9.9}, "colour_CIELAB": {"L*": 72, "a*": 0, "b*": -4, "C*": 4}, "sunlight_absorbed_by_an_opaque_piece_percent": 51, "daylight_through_a_10_nm_film_percent": 29, "width_of_hyperbolic_range_eV": 0.0, "absorption_of_a_small_sphere_in_water_um2_per_um3": {"400 to 700 nm": 11, "700 to 1350 nm": 6.9}, "mean_interband_ε2_from_800_to_2500_nm": 22}, "ground_state": {"method": "r²SCAN", "program": "dft", "energy_above_hull_meV_per_atom": 2, "magnetic_order": "none"}, "notes_on_the_results": {"notes": ["The free electrons' plasma energy is 3.20 eV (2.2 across c and 4.6 along c). The plasmon is given for light polarised along c, where the crystal conducts best. That polarisation's ε₁ first rises through zero at 0.84 eV, but with an ε₂ of 13 that is too damped to count as a plasmon. The lowest zero that is sharp, or has little loss, is the plasmon at 18.64 eV.", "Up to 8 eV, the mean ε₂ of the transitions between bands has a local peak of 18 at 2.8 eV. For light polarised along c, the ε₂ of the transitions between bands is already over 1 at 0.3 eV, the lowest energy that is looked at, so no onset is given. A clear window, in which it stays under 1 just above the plasmon, is looked for only where the plasmon lies under 5 eV.", "The absorption of a small sphere of it in water has no strong, clear peak between 0.5 and 5 eV, but rises to 44 μm² per μm³ by 5 eV. The sphere's plasmon needs ε₁ near −3.5 and a small ε₂.", "From 3.99 eV to 4.96 eV, ε₁ is negative for one polarisation and positive for another, and that is the widest of several such stretches. But to count as hyperbolic it has to be larger in size than ε₂ in both, and no such range is 0.05 eV wide. Within that stretch it comes nearest at 4.36 eV, where ε is 2.9 + 9.8i across c and −2.8 + 11i along c."]}, "run_times": {"this_property": ["r²SCAN single point with independent-particle optics (20 atoms, 162 k-points, 294 bands, k·p interpolation between the k-points): 5.5 min on 4 vCPUs (Intel Xeon)."]}}